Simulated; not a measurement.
{"formula": "Fr4KF5", "space_group": "I4/m", "property": "band gap", "method": {"name": "HSE06, without phonons or spin–orbit coupling, but for the values that name the coupling", "program": "dft"}, "notes": ["The change that spin–orbit coupling makes to the gap is from HSE06 made self-consistent with it.", "Coordinates of k are in the reciprocal axes of the conventional cell.", "The remaining notes are on the crystal's structure and ground state.", "Nearly all the compounds of Fr from which the hull is built are copies of like elements' compounds, so a missing competing phase is likelier than usual."], "structure": {"cell": {"a": 9.494, "c": 6.035}, "sites": [["Fr", "8h", 0.2015, 0.4024, 0], ["K", "2a", 0, 0, 0], ["F", "2b", 0, 0, 0.5], ["F", "8h", 0.0921, 0.7298, 0]], "relaxed_in": "r²SCAN", "starting_structure": "a guess, made by putting other elements into another crystal's structure, with its cell estimated from like compounds, by learned potentials and a fit to DFT's volumes"}, "values": {"band_gap_eV": 6.39, "gap_type": "indirect", "valence_top_at": "zone-boundary point k = (1, 0, 0)", "conduction_bottom_at": "Γ", "least_direct_gap_eV": 6.48, "least_direct_gap_at": "Γ", "band_gap_with_spin_orbit_eV": 6.16, "least_direct_gap_with_spin_orbit_eV": 6.25}, "ground_state": {"method": "r²SCAN", "program": "dft", "energy_above_hull_meV_per_atom": 22, "band_gap_eV": 5.33, "band_gap_with_spin_orbit_eV": 5.17, "magnetic_order": "none"}, "notes_on_the_results": {"on_the_method": {"known_error": "In our tests on 19 halides to which it gave over 6 eV, HSE06 was 2 eV narrower than the measured gap on average."}}, "run_times": {"this_property": ["HSE06 single point with band energies, 2 runs (10 atoms, 3×3×3 k-mesh): 9 s (bands at 1 k-point) and 18 s (bands at 4 k-points) on 16 vCPUs (Intel Xeon).", "HSE06+SOC single point with band energies (10 atoms, 3×3×3 k-mesh, bands at 1 k-point): 8.7 min on 32 vCPUs (Intel Xeon).", "Together these used 4.8 vCPU-hours."]}}